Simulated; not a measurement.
{"formula": "Ga4SnS7", "space_group": "Pc", "property": "relaxed structure and ground state", "method": {"name": "AM05", "program": "VASP 6.6.1", "in_general": "The crystal is relaxed with density functional theory in VASP, a plane-wave PAW code, using AM05, a GGA functional, with spin. DFT starts from a learned potential's guess (PET-MAD or PET-OMat) where that lies near the starting structure, and from the starting structure too where the guess goes far. A few collinear magnetic orders are tried wherever a moment survives, and the relaxation keeps the starting symmetry unless such an order lowers it. All this is at 0 K, for perfectly ordered crystals, without zero-point energy, spin–orbit coupling, a Hubbard U or long-range dispersion forces. VASP gives the energies, forces and stresses, and our own optimiser moves the atoms and the cell, with the stress corrected for the finite cutoff."}, "structure": {"cell": {"a": 7.287, "b": 6.423, "c": 12.518, "beta": 106.22}, "sites": [["Ga", "2a", 0, 0.0573, 0], ["Ga", "2a", 0.2479, 0.4271, 0.5053], ["Ga", "2a", 0.3674, 0.245, 0.2395], ["Ga", "2a", 0.5016, 0.0691, 0.0012], ["Sn", "2a", 0.842, 0.3624, 0.1938], ["S", "2a", 0.0894, 0.0608, 0.191], ["S", "2a", 0.2141, 0.2408, 0.927], ["S", "2a", 0.3685, 0.4223, 0.6895], ["S", "2a", 0.4767, 0.2651, 0.4336], ["S", "2a", 0.5999, 0.0538, 0.1921], ["S", "2a", 0.7319, 0.258, 0.9576], ["S", "2a", 0.9602, 0.2723, 0.434]], "relaxed_in": "AM05", "starting_structure": "a measured one from the Crystallography Open Database", "before_relaxation": {"space_group": "Pc", "cell": {"a": 7.269, "b": 6.361, "c": 12.408, "beta": 106.56}, "sites": [["Ga", "2a", 0, 0.0627, 0], ["Ga", "2a", 0.2514, 0.4225, 0.5097], ["Ga", "2a", 0.3738, 0.2488, 0.2437], ["Ga", "2a", 0.5075, 0.0757, 0.0021], ["Sn", "2a", 0.8498, 0.3801, 0.1976], ["S", "2a", 0.0915, 0.0692, 0.1931], ["S", "2a", 0.2169, 0.2449, 0.9285], ["S", "2a", 0.368, 0.4135, 0.6951], ["S", "2a", 0.4828, 0.2634, 0.4391], ["S", "2a", 0.6094, 0.0647, 0.1948], ["S", "2a", 0.7327, 0.2652, 0.9536], ["S", "2a", 0.9613, 0.2716, 0.4375]]}}, "values": {"volume_Å3_per_atom": 23.44, "density_g_per_cm3": 3.67, "band_gap_eV": 2.26, "least_direct_gap_eV": 2.45, "magnetic_order": "none"}, "measured": ["Measured at an unlisted temperature: a = 7.269 Å, b = 6.361 Å, c = 12.408 Å and β = 106.56° (Luo et al., Chemistry of Materials, 2014; COD 4001920). The relaxed volume is 2.3% larger. In the measured cell, the relaxed fractional coordinates put every atom within 0.12 Å of its measured place."], "notes_on_the_results": {"notes": ["Relaxed Ga₄SnS₇: space group Pc, 24 atoms in the primitive cell, 23.44 Å³ per atom, 3.67 g/cm³", "Neighbours: Ga1, Ga2, Ga3 and Ga4 have 4 S at 2.23 to 2.35 Å [GaS₄ tetrahedron, angles 102 to 120°]. Sn has 4 S (2 at 2.65, 1 at 2.92 and 1 at 2.94 Å) [SnS₄, all to one side, with angles of 79 to 155°]. S1, S5, S6 and S7 have 2 Ga at 2.26 to 2.30 Å (102 to 107° apart) and 1 Sn at 2.65 to 2.94 Å. S2 and S4 have 3 Ga at 2.30 to 2.35 Å. S3 has 2 Ga at 2.23 Å (104° apart). The shortest Ga–Sn distance is 3.49 Å and Ga–Ga 3.52 Å.", "Elemental S couldn't be calculated in AM05, so there is no formation energy.", "Magnetism: no moments survive from a start with parallel spins.", "Band gap (AM05): 2.26 eV, indirect, from the zone-boundary point k = (0.5, 0, 0) to Γ. The least direct gap is 2.45 eV, at Γ. Here k is in the reciprocal axes of the conventional cell."]}, "run_times": {"this_calculation": ["The learned potential PET-MAD, first guess at the structure, which DFT may not use (24 atoms): 11 s on 4 vCPUs (AMD EPYC).", "VASP, AM05 single point, 2 runs (24 atoms): 92 s (12 k-points, spin-polarised, light settings) and 1.8 min (36 k-points) on 32 vCPUs (AMD EPYC).", "The learned potential PET-OMat, finite-difference Hessian to precondition DFT's relaxation (24 atoms): 11 s on 4 vCPUs (AMD EPYC).", "VASP, AM05 relaxation (24 atoms, 12 k-points, 4 steps): 2.7 min on 32 vCPUs (AMD EPYC).", "VASP, AM05 single point with band energies (24 atoms, 24 k-points, bands at 90 k-points): 7.3 min on 32 vCPUs (AMD EPYC).", "Together these used 7.1 vCPU-hours."]}}